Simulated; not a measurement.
{"formula": "Rb2CdP2O6", "space_group": "R-3m", "property": "spin–orbit splittings at the band edges", "method": {"name": "r²SCAN with spin–orbit coupling", "program": "dft", "known_error": "In our tests on 11 semiconductors with no atom heavier than tellurium, r²SCAN's split-off energies were typically 5% under the measured ones (in Carrier and Wei, arXiv:cond-mat/0403409), while its gaps are usually too narrow, and its spin splittings have had only one test against measurement (Sakano et al., arXiv:1205.3005)."}, "notes": ["The bands, and so the gap, were made self-consistent with spin–orbit coupling, with no atom moved.", "The crystal has an inversion, which with time reversal keeps every level twofold, so no band's spins are split.", "Coordinates of k are in the reciprocal axes of the conventional cell.", "The remaining notes are on the crystal's structure and ground state.", "The gap in r²SCAN is typically 20 to 30% too narrow, by our tests."], "structure": {"cell": {"a": 5.823, "c": 17.001}, "sites": [["Rb", "6c", 0, 0, 0.227], ["Cd", "3a", 0, 0, 0], ["P", "6c", 0, 0, 0.4356], ["O", "18h", 0.1464, 0.8536, 0.5887]], "relaxed_in": "r²SCAN", "starting_structure": "a calculated one from the Alexandria database"}, "values": {"r²SCAN_gap_without_the_coupling_eV": 4.06, "r²SCAN_gap_with_the_coupling_eV": 4.06, "valence_top_at": "zone-boundary point k = (0, 0.5, 1)", "conduction_bottom_at": "zone-boundary point k = (0, 0, 1.5)", "valence_spin_splitting_meV": 0, "valence_spin_splitting_coefficient_α_eV_Å": 0, "conduction_spin_splitting_meV": 0, "conduction_spin_splitting_coefficient_α_eV_Å": 0}, "ground_state": {"method": "r²SCAN", "program": "dft", "energy_above_hull_meV_per_atom": 34, "magnetic_order": "none"}, "notes_on_the_results": {"notes": ["Without the coupling, neither edge is a threefold level that lies clear of the other bands, so no split-off energy is given."]}, "run_times": {"this_property": ["r²SCAN+SOC single point with band energies (11 atoms, 4×4×4 k-mesh, with a search for the band edges over many further k-points): 10 s on 16 vCPUs (Intel Xeon)."]}}